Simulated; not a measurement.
{"formula": "Ra3CdSi2O8", "space_group": "P-3m1", "property": "relaxed structure and formation energy", "method": {"name": "r²SCAN", "program": "dft", "known_error": "On oxides and halides in our tests, it missed measured formation enthalpies by 0.07 eV per atom and volumes by 1% on average."}, "notes": ["A learned potential took the relaxation's first steps, and DFT finished it. No distortion of lower symmetry was looked for, except any that an order of spins or orbitals brings, so the crystal may be unstable against one.", "The values with spin–orbit coupling rest on a further run, with no atom moved. All the others leave it out.", "The hull is built from a list of measured and predicted phases of these elements, in the same method. Most of those were relaxed by a learned potential and then loosely by DFT, which in a few left the potential's cell as it was.", "A label such as Ra1 counts that element's sites, in the structure's order.", "The formation energy is relative to bcc Ra, hcp Cd, diamond Si and O₂ molecules.", "Our list of phases has no other structure of this formula, so none was compared.", "Nearly all the compounds of Ra from which the hull is built are copies of like elements' compounds, so a missing competing phase is likelier than usual.", "Radium has no stable isotope, so this crystal is radioactive.", "The gap in r²SCAN is typically 20 to 30% too narrow, by our tests."], "structure": {"cell": {"a": 5.828, "c": 7.553}, "sites": [["Ra", "1a", 0, 0, 0], ["Ra", "2d", "1/3", "2/3", 0.3249], ["Cd", "1b", 0, 0, 0.5], ["Si", "2d", "1/3", "2/3", 0.7696], ["O", "2d", "1/3", "2/3", 0.9818], ["O", "6i", 0.1809, 0.8191, 0.6893]], "relaxed_in": "r²SCAN", "before_relaxation": {"source": "a guess, made by putting other elements into another crystal's structure, with its cell estimated from like compounds, by learned potentials and a fit to DFT's volumes", "space_group": "P-3m1", "cell": {"a": 5.905, "c": 7.662}, "sites": [["Ra", "1a", 0, 0, 0], ["Ra", "2d", "1/3", "2/3", 0.3197], ["Cd", "1b", 0, 0, 0.5], ["Si", "2d", "1/3", "2/3", 0.7659], ["O", "2d", "1/3", "2/3", 0.976], ["O", "6i", 0.1813, 0.8187, 0.6878]]}}, "values": {"formation_energy_eV_per_atom": -2.891, "energy_above_hull_meV_per_atom": 1, "cohesive_energy_eV_per_atom": 5.57, "band_gap_eV": 4.03, "gap_is_direct": false, "least_direct_gap_eV": 4.18, "density_g_per_cm3": 7.29, "volume_Å3_per_atom": 15.87, "magnetic_order": "none", "formation_energy_with_spin_orbit_eV_per_atom": -2.889, "band_gap_with_spin_orbit_eV": 4.03, "least_direct_gap_with_spin_orbit_eV": 4.1, "dimensions_of_bonding": 3, "is_polar": false, "nearest_neighbours_Å": {"Si–O": 1.6, "Cd–O": 2.32, "Ra–O": 2.59}, "neighbours": {"Ra1": "12 O (6 at 2.97 and 6 at 3.37 Å)", "Ra2": "10 O (1 at 2.59, 6 at 2.92 and 3 at 3.15 Å)", "Cd": "6 O at 2.32 Å [CdO₆ octahedron, angles 86 to 94°]", "Si": "4 O (1 at 1.60 and 3 at 1.65 Å) [SiO₄ tetrahedron]", "O1": "1 Si at 1.60 Å and 4 Ra (1 at 2.59 and 3 at 3.37 Å)", "O2": "1 Si at 1.65 Å, 1 Cd at 2.32 Å (Si–O–Cd 163°) and 4 Ra (2 at 2.92, 1 at 2.97 and 1 at 3.15 Å)"}, "shortest_distances_of_other_pairs_Å": {"Ra–Si": 3.36, "Ra–Cd": 3.62, "Cd–Si": 3.93}, "lowest_mixture_of_other_formulas": [{"formula": "Ra2SiO4", "space_group": "Pnma", "share_of_atoms": 0.5, "formation_energy_eV_per_atom": -3.162, "structure_is_by_analogy": true}, {"formula": "RaSiO3", "space_group": "P2_12_12_1", "share_of_atoms": 0.357, "formation_energy_eV_per_atom": -3.17, "structure_is_by_analogy": true}, {"formula": "CdO", "space_group": "Fm-3m", "share_of_atoms": 0.143, "formation_energy_eV_per_atom": -1.257, "structure_is_from": "the Materials Project"}], "energy_above_that_mixture_meV_per_atom": 1}, "notes_on_the_results": {"notes": ["Through its 12 O, Ra1 shares faces with 6 Ra and 2 Cd, edges with 6 Ra and 6 Si, and corners with 6 Ra. Through its 10 O, Ra2 shares faces with 6 Ra, 3 Cd and 1 Si, edges with 3 Si, and corners with 9 Ra and 1 Si. Through its 6 O, Cd shares faces with 8 Ra, and corners with 6 Si. Through its 4 O, Si shares a face with 1 Ra, edges with 6 Ra, and corners with 1 Ra and 3 Cd.", "The relaxed crystal is itself among the listed phases, one built by analogy with a form of Ba₃CdSi₂O₈.", "No moments survive from a start with parallel spins.", "The band gap is indirect, from K to Γ. The least direct gap lies at Γ."]}, "run_times": {"relaxation_and_ground_state": ["The learned potential PET-MAD, first guess at the structure, which DFT may not use (14 atoms): 12 s on 4 vCPUs (AMD EPYC).", "r²SCAN single point, 3 runs (14 atoms): from 19 s (36 k-points) to 36 s (48 k-points, spin-polarised) on 4 vCPUs (Intel Xeon), summing to 88 s.", "r²SCAN relaxation (14 atoms, 48 k-points, 8 steps): 72 s on 4 vCPUs (Intel Xeon).", "r²SCAN single point with band energies, 2 runs (14 atoms, 48 k-points): 18 s (bands at 7 k-points) and 27 s (bands at 39 k-points) on 4 vCPUs (Intel Xeon).", "r²SCAN+SOC single point with band energies (14 atoms, 36 k-points, bands at 8 k-points): 23 s on 16 vCPUs (Intel Xeon).", "Together these used 21 vCPU-minutes."]}}